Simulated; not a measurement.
{"formula": "Cu6ZnFe2Sn3S12", "space_group": "I-4", "property": "magnetic ground state among collinear orders", "method": {"name": "r²SCAN", "program": "dft", "known_error": "On insulators without a U in our tests, it told rightly whether a magnet has a net moment or is an antiferromagnet in 124 of 135, missed measured ordered moments by 0.4 μB on average, and gave an order to 9 of 22 that really have none. Its competing phases and elements may have used any of our builds. Put on one zero, their energies agreed within 0.13 meV per atom in nine of ten, but about one magnetic run in fifty ended in another state."}, "notes": ["The moments are spins alone, and a site's is that within a sphere whose radius is about 0.4 of its atom's shortest bond.", "A label such as Cu4 counts that element's sites, in the structure's order.", "The values with spin–orbit coupling rest on a further run, with no atom moved and the spins started along c. All the others leave it out."], "caution": "Some of these results are doubtful; see the notes after them.", "values": {"magnetic_order": "antiferromagnetic", "kind_of_order_is_decided_in_this_method": true, "net_moment_μB_per_formula_unit": 0.0, "site_moments_μB": {"Cu4": [0.03, -0.03], "Fe": [3.22, -3.22], "S2": [0.04, -0.04], "S3": [0.04, -0.04]}, "with_spin_orbit": {"sizes_of_spin_moments_μB": {"Fe": 3.22}}, "without_it_on_the_same_k_points": {"sizes_of_spin_moments_μB": {"Fe": 3.22}}, "list_of_orders": [{"order": "the ground state's order (spins opposed in half of the Fe–Fe pairs at 5.39 Å, half at 6.65 Å and half at 10.90 Å)", "energy_meV_per_magnetic_atom": -22}, {"order": "spins opposed in none of the Fe–Fe pairs at 5.39 Å, all at 6.65 Å and all at 10.90 Å", "energy_meV_per_magnetic_atom": -6.6}, {"order": "spins opposed in none of the Fe–Fe pairs at 5.39 Å, all at 6.65 Å and none at 10.90 Å", "energy_meV_per_magnetic_atom": -5.9}, {"order": "spins opposed in all of the Fe–Fe pairs at 5.39 Å, half at 6.65 Å and all at 10.90 Å", "energy_meV_per_magnetic_atom": -3.6}, {"order": "parallel spins", "energy_meV_per_magnetic_atom": 0}]}, "structure": {"cell": {"a": 5.389, "c": 32.693}, "sites": [["Cu", "2a", 0, 0, 0], ["Cu", "2c", 0, 0.5, 0.25], ["Cu", "4e", 0, 0, 0.3335], ["Cu", "4f", 0, 0.5, 0.5833], ["Zn", "2b", 0, 0, 0.5], ["Fe", "4e", 0, 0, 0.1667], ["Sn", "2d", 0, 0.5, 0.75], ["Sn", "4f", 0, 0.5, 0.0833], ["S", "8g", 0.2346, 0.2586, 0.9598], ["S", "8g", 0.2389, 0.7366, 0.2067], ["S", "8g", 0.2388, 0.7379, 0.8734]], "relaxed_in": "r²SCAN", "starting_structure": "a calculated one from the Materials Project"}, "ground_state": {"method": "r²SCAN", "program": "dft", "energy_above_hull_meV_per_atom": 17}, "notes_on_the_results": {"notes": ["By their coarse meshes of k-points, the list's energies can be several meV off.", "Spins are opposed in half of the Fe–Fe pairs at 5.39 Å and in half at 6.65 Å.", "This is the lowest state found from eight collinear starts. The list's distances and energies, per Fe, are from rougher runs with fewer k-points, on the structure relaxed from parallel spins. With the full k-points, and relaxed only where that promised a gain, this state lies 22 meV per Fe below parallel spins. Relaxing this order promised next to no gain, so its structure is the one to which the parallel start relaxed. The list leaves out further states, from −3.4 up.", "Without a U, the gap in r²SCAN of a compound with moments on an open d shell can be several times too narrow."]}}